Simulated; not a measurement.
{"formula": "Y3NbO7", "space_group": "C222_1", "property": "refractive index and optical absorption", "method": {"name": "r²SCAN by independent particles, moved to HSE06's gap, without excitons, local fields, phonons or spin–orbit coupling", "program": "dft", "known_error": "In our tests on 54 crystals with direct gaps over 1.2 eV, it missed the refractive index measured below the gap by 3% on average, while Abbe numbers were about a quarter too high, and absorption near the edge was often only half the measured."}, "notes": ["The onsets share the error of HSE06's gap. In our tests on 35 oxides of early transition metals to which it gave over 4 eV, HSE06's gap was always wider than the measured one, mostly an edge of absorption, by 1.0 eV on average.", "Coordinates of k are in the reciprocal axes of the conventional cell.", "The remaining notes are on the crystal's structure and ground state.", "In a wide-gap oxide of Ti, V, Nb, Ta, Mo or W, the gap in r²SCAN is typically 0 to 15% below the measured edge of absorption, by our tests."], "values": {"refractive_index_at_long_wavelengths": 2.03, "electronic_permittivity": 4.13, "refractive_index_at_589_nm": 2.07, "refractive_index_at_589_nm_by_polarisation": {"along a": 2.1, "along b": 2.1, "along c": 2.03}, "birefringence_at_long_wavelengths": 0.064, "birefringence_at_589_nm": 0.071, "abbe_number": 34, "onset_of_direct_absorption_at_1_per_μm_eV": 4.78, "onset_above_band_gap_eV": 0.37, "onset_of_direct_absorption_at_10_per_μm_eV": 5.25, "direct_absorption_at_589_nm_per_μm": 0, "efficiency_of_an_ideal_solar_cell_0.5_μm_thick_by_direct_absorption_percent": 0.0}, "structure": {"cell": {"a": 7.514, "b": 10.486, "c": 7.428}, "sites": [["Y", "4a", 0.0353, 0, 0], ["Y", "8c", 0.2322, 0.2681, 0.759], ["Nb", "4a", 0.5024, 0, 0], ["O", "4b", 0, 0.1289, 0.25], ["O", "4b", 0, 0.5691, 0.25], ["O", "4b", 0, 0.8604, 0.25], ["O", "8c", 0.1787, 0.372, 0.0447], ["O", "8c", 0.2057, 0.3769, 0.4767]], "relaxed_in": "r²SCAN", "starting_structure": "a calculated one from the Alexandria database"}, "ground_state": {"method": "r²SCAN", "program": "dft", "energy_above_hull_meV_per_atom": 7, "magnetic_order": "none"}, "notes_on_the_results": {"notes": ["Every transition is moved up by 1.06 eV, which makes the least direct gap 4.66 eV, as in HSE06. The band gap in HSE06 is 4.41 eV, and without phonons nothing is absorbed between the two.", "The transition across r²SCAN's least direct gap, at a point near k = (0.16, 0, 0), is forbidden or nearly so: its Kane energy 2|p|²/m is under 0.01 eV. The first transition at that point whose mean Kane energy is 1 eV or more lies 0.79 eV higher.", "Some polarisation reaches 1 per μm at 4.75 eV, and at 4.93 eV all of them do, a spread of 0.18 eV. By axis, it is first reached at 4.78 eV along a, 4.93 eV along b and 4.75 eV along c.", "Up to 12 eV, the mean ε₂, smoothed, has peaks of 3.8 at 6.2 eV and 5.9 at 11.0 eV."]}, "run_times": {"this_property": ["HSE06 single point with band energies (22 atoms, 3×3×3 k-mesh, bands at 4 k-points): 83 s on 16 vCPUs (AMD EPYC).", "r²SCAN single point with independent-particle optics, 2 runs (22 atoms, 60 k-points): 36 s (1 k-point for the optics, 78 empty bands) and 8.6 min (104 empty bands) on 4 vCPUs (AMD EPYC).", "Together these used 59 vCPU-minutes."]}}